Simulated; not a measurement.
{"formula": "SrPo(BO3)2", "space_group": "R-3", "property": "spin–orbit splittings at the band edges", "method": {"name": "r²SCAN with spin–orbit coupling", "program": "dft", "known_error": "In our tests on 11 semiconductors with no atom heavier than tellurium, r²SCAN's split-off energies were typically 5% under the measured ones (in Carrier and Wei, arXiv:cond-mat/0403409), while its gaps are usually too narrow, and its spin splittings have had only one test against measurement (Sakano et al., arXiv:1205.3005)."}, "notes": ["The bands, and so the gap, were made self-consistent with spin–orbit coupling, with no atom moved.", "The crystal has an inversion, which with time reversal keeps every level twofold, so no band's spins are split.", "Coordinates of k are in the reciprocal axes of the conventional cell.", "The remaining notes are on the crystal's structure and ground state.", "Nearly all the compounds of Po from which the hull is built are copies of like elements' compounds, so a missing competing phase is likelier than usual.", "Without spin–orbit coupling, the gap in r²SCAN of a compound of Pb, Bi or Po can be far wider than the real one, as it is in PbTe and Bi₂Te₃.", "With spin–orbit coupling a gap in r²SCAN is usually too narrow, so it needn't be nearer the real one than the gap without."], "values": {"r²SCAN_gap_without_the_coupling_eV": 4.07, "r²SCAN_gap_with_the_coupling_eV": 3.09, "valence_top_at": "near k = (0.35, −0.08, 0.31)", "conduction_bottom_at": "zone-boundary point k = (0.5, 0, 0.5)", "valence_spin_splitting_meV": 0, "valence_spin_splitting_coefficient_α_eV_Å": 0, "conduction_spin_splitting_meV": 0, "conduction_spin_splitting_coefficient_α_eV_Å": 0}, "structure": {"cell": {"a": 5.104, "c": 17.546}, "sites": [["Sr", "3a", 0, 0, 0], ["B", "6c", 0, 0, 0.2411], ["Po", "3b", 0, 0, 0.5], ["O", "18f", 0.0246, 0.2815, 0.2429]], "relaxed_in": "r²SCAN", "starting_structure": "a guess, made by putting other elements into another crystal's structure, with its cell estimated from like compounds, by learned potentials and a fit to DFT's volumes"}, "ground_state": {"method": "r²SCAN", "program": "dft", "energy_above_hull_meV_per_atom": 20, "magnetic_order": "none"}, "notes_on_the_results": {"notes": ["Without the coupling, the conduction edge at the zone-boundary point k = (0.5, 0, 0.5) has three levels within 1.53 eV. With it, the second pair of levels there lies 2.06 eV higher than the first, and the third 2.94 eV higher. The closest fit to one threefold level has a split-off energy of 2.22 eV. That doesn't count as a value, since levels so far apart may be unrelated, and fit by chance.", "Without the coupling, the valence edge isn't a threefold level that lies clear of the other bands, so it gets no split-off energy."]}, "run_times": {"this_property": ["r²SCAN+SOC single point with band energies (10 atoms, 81 k-points, with a search for the band edges over many further k-points): 58 s on 16 vCPUs (Intel Xeon)."]}}